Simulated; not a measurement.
{"formula": "CoRh5Zn4", "space_group": "P4/mmm", "property": "magnetocrystalline anisotropy and orbital moments", "method": {"name": "r²SCAN with spin–orbit coupling, in the projected form, by second variation, summed by tetrahedra", "program": "dft", "known_error": "On 20 ferromagnetic metals in our tests, given their measured structures and orders, it had the measured easy direction for 16 and the anisotropy constant within a factor of two for 10, but another order can reverse its sign. r²SCAN has no unique form for spins that can tilt. On 60 random magnets with small cells, in the DFT code but with smearing, older PAW data and coarser k-meshes, the spin–orbit part in its multicollinear form, which we trust less, differed from the projected form's by a median of 21%, and had the other sign for 6. In the projected form, second variation came within 10% of self-consistent runs for 56 of the 58 of those that had both."}, "notes": ["The anisotropy is for 0 K, and includes the dipolar energy. We haven't tested the orbital moments against measurements.", "An element's sites are numbered as they come in the structure.", "The remaining notes are on the crystal's structure and ground state.", "r²SCAN puts the magnetic metals Cr, Fe and Co too low in energy beside many of their compounds, so one that has been made can seem unstable, most of all where that element is among its competing phases.", "r²SCAN can give a metal moments that are too large, or that the real one lacks, and can choose the wrong order."], "caution": "Some of these results are doubtful; see the notes after them.", "structure": {"cell": {"a": 2.985, "c": 14.882}, "sites": [["Co", "1a", 0, 0, 0], ["Rh", "1d", 0.5, 0.5, 0.5], ["Rh", "2h", 0.5, 0.5, 0.0967], ["Rh", "2h", 0.5, 0.5, 0.2993], ["Zn", "2g", 0, 0, 0.2006], ["Zn", "2g", 0, 0, 0.4001]], "relaxed_in": "r²SCAN", "starting_structure": "a calculated one from the Alexandria database"}, "values": {"anisotropy_constant_MJ_per_m3": -0.44, "anisotropy_energy_meV_per_magnetic_atom": -0.37, "easy_plane_at_right_angles_to": "c", "direction_is_clear_of_the_k_point_error": true, "orbital_moments_μB": {"spins along c": {"Co": 0.081, "Rh2": 0.071, "Rh3": 0.008}, "spins along a": {"Co": 0.076, "Rh2": 0.064, "Rh3": 0.008}}}, "ground_state": {"method": "r²SCAN", "program": "dft", "energy_above_hull_meV_per_atom": 4, "magnetic_order": "antiferromagnetic"}, "notes_on_the_results": {"notes": ["In the calculated order, spins are parallel out to 13.35 Å, and opposed in all of the Co–Co pairs at 14.88 Å and in none at 14.92 Å. The real crystal's pattern can be another.", "Spin–orbit coupling is added to the collinear state by second variation. In r²SCAN the spin moments within atomic spheres are Co ±2.46, Rh2 ±0.79, Rh3 ±0.11 μB. The magnetic atoms are taken to be those of Co.", "The spins lie in the plane at right angles to c. Along c they cost 0.368 meV per magnetic atom more, so K = −0.44 MJ/m³, to within about 0.11 from the k-points and how they are summed.", "In meV per magnetic atom, the energy along a less that along c is made of −0.045 from spin–orbit coupling in second variation with smearing, −0.180 from removing the smearing and −0.142 from the dipolar fields between the atoms (without a sample's shape). Half the change in each element's spin–orbit energy is Co +0.169, Rh −0.222, Zn −0.001. That splits what two elements cause together equally between them, and would add up to the first part if second order were exact. The shares leave out what removing the smearing adds, so they are at best a rough guide to which element causes the anisotropy.", "Orbital moments are means over a site's atoms, projected on orthogonalised (Löwdin) atomic orbitals, in second variation, and positive where parallel to the atom's spin.", "The elements' parts nearly cancel, so second variation may be far off a self-consistent result.", "The dipolar part is summed over the spin density of the run without spin–orbit coupling. It leaves out each atom's field on itself, taking an atom to be all the points that lie nearest to it.", "In its projected form, r²SCAN sees the spin density only along the direction that is being tested, so a tilt of the spins away from that direction has no exchange field.", "The finest k-mesh has 4,374 points. The directions' energies are summed on it by tetrahedra, which have no smearing but converge more slowly with the k-mesh. The density, the spin and orbital moments and the elements' shares have a Gaussian smearing of 0.1 eV. The PAW data and the cutoff, of 561 eV, are the defaults of the DFT code.", "The remaining notes are on the crystal's structure and ground state.", "The ground state leaves out spin–orbit coupling, which is strong on Rh, and can change or remove the moments, and with them the order and any gap."]}, "run_times": {"this_property": ["r²SCAN single point (20 atoms, 162 k-points, spin-polarised): 74 s on 8 vCPUs (Intel Xeon).", "NumPy and SciPy, dipolar sum over the spin density: 14 s on 8 vCPUs (Intel Xeon).", "r²SCAN single point with force-theorem magnetic anisotropy, continued from the converged state, 3 runs (20 atoms, 162 k-points, spin-polarised): from 1.9 min to 12 min (4,374-point k-mesh for the non-self-consistent bands) on 8 vCPUs (Intel Xeon), summing to 22 min.", "Together these used 3.1 vCPU-hours."]}}